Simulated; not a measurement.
{"formula": "Rb2KGaF6", "space_group": "Fm-3m", "property": "quasiparticle band gap", "method": {"name": "G₀W₀ from r²SCAN, without phonons or spin–orbit coupling, but for the values that name the coupling", "program": "dft", "known_error": "In our tests on 11 crystals to which it gave over 7 eV, G₀W₀ from r²SCAN missed the measured band gap by 0.45 eV on average and by up to 0.9, and was too wide in all five oxides and too narrow in three of four fluorides."}, "notes": ["For the gap with spin–orbit coupling, each band edge is moved as the coupling moves it in r²SCAN.", "Excitons absorb light below this gap: in our calculations on halides by 0.1 eV in a network with a narrow gap, as in PbI₂, and by 0.5 to 2.3 eV where the gap is wide or the complexes are separate, as in NaCl, LiF and Cs₂TiBr₆.", "The DFT code gives the quasiparticle levels, and our own scripts extrapolate them in plane waves and k-points and interpolate them onto a denser mesh of k-points."], "caution": "Some of these results are doubtful; see the notes after them.", "values": {"band_gap_eV": 10.89, "gap_type": "direct, or nearly so", "valence_top_at": "Γ", "conduction_bottom_at": "Γ", "least_direct_gap_eV": 10.89, "numerical_error_eV": 0.14, "quasiparticle_weight_at_valence_top": 0.81, "quasiparticle_weight_at_conduction_bottom": 0.9, "gap_between_the_same_states_in_r²SCAN_eV": 7.11, "gap_between_the_same_states_with_bare_exchange_eV": 18.6, "band_gap_with_spin_orbit_eV": 10.88, "least_direct_gap_with_spin_orbit_eV": 10.88}, "structure": {"cell": {"a": 8.79}, "sites": [["Rb", "8c", 0.25, 0.25, 0.25], ["K", "4a", 0, 0, 0], ["Ga", "4b", 0.5, 0.5, 0.5], ["F", "24e", 0.2843, 0, 0]], "relaxed_in": "r²SCAN", "starting_structure": "a calculated one from the Materials Project"}, "ground_state": {"method": "r²SCAN", "program": "dft", "energy_above_hull_meV_per_atom": 0, "band_gap_eV": 7.11, "magnetic_order": "none"}, "notes_on_the_results": {"notes": ["Other k-points, in another valley or along a flat band, lie so near an edge in energy that whether the gap is direct is too close to tell. Taken at face value, the valence band is 0.01 eV lower at X than at Γ.", "On 64 k-points, with the screening and the empty bands cut off at 100 eV, G₀W₀'s gap is an unconverged 10.21 eV. Extrapolating the mesh, from 16 and 64 points, changes that by −0.01 eV. Extrapolating the basis, by runs with harder PAW files and cutoffs of up to 260 eV on a coarser mesh, and by a remainder that is fitted to higher cutoffs in small cells, changes it by +0.69 eV. The numerical error is about ±0.14 eV, mostly from the basis.", "Leaving out phonons usually makes so wide a gap wider than the real one, but G₀W₀ itself can fall short here, and the two errors then partly cancel: against measured gaps with the phonons' narrowing removed, G₀W₀ from r²SCAN was 0.3 eV too narrow in MgO and 0.9 in LiF.", "Spin–orbit coupling changes r²SCAN's gap by under 0.02 eV."]}, "run_times": {"this_property": ["G₀W₀@r²SCAN quasiparticle energies with their ground state, 6 runs (10 atoms): from 7 s (4 k-points, 426 bands, 100 eV screening cutoff) to 42 s (4 k-points, 1,661 bands, 260 eV screening cutoff) on 4 vCPUs, summing to 2.1 min.", "r²SCAN single point with band energies (10 atoms, 4×4×4 k-mesh, bands at 4 k-points): 6 s on 4 vCPUs (Intel Xeon).", "r²SCAN+SOC single point with band energies (10 atoms, 4×4×4 k-mesh, with a search for the band edges over many further k-points): 5 s on 16 vCPUs (AMD EPYC).", "Together these used 10 vCPU-minutes."]}}